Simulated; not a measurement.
{"formula": "Cs2CrCl6", "space_group": "P6_3mc", "property": "Bader charges", "method": {"name": "r²SCAN+U+rVV10 (U = 1 eV on Cr), with Bader's analysis of the density", "program": "our DFT code", "known_error": "In our tests on over 100 crystals, our DFT code's and VASP's mean charges of an element differed by 0.01 e in the median, and by about 0.3 e at most, in perchlorates, where our DFT code's match a calculation with all the electrons."}, "notes": ["A Bader charge is not an oxidation state: in a salt it's usually smaller, and in an alloy it also counts how the atoms share the space.", "Our own script averages the atoms' charges, and gives any maximum of the density on a bond between two like atoms of a non-metal or metalloid to those atoms.", "The remaining notes are on the crystal's structure and ground state.", "In our tests on five chlorides and bromides, the gap in r²SCAN with a U was up to 1.5 eV too narrow.", "r²SCAN+U+rVV10 can choose the wrong magnetic order, or give one to a crystal that really has none."], "structure": {"cell": {"a": 7.117, "c": 11.541}, "sites": [["Cs", "2a", 0, 0, 0], ["Cs", "2b", "1/3", "2/3", 0.2417], ["Cr", "2b", "1/3", "2/3", 0.8646], ["Cl", "6c", 0.1794, 0.8206, 0.752], ["Cl", "6c", 0.4857, 0.5143, 0.9807]], "relaxed_in": "r²SCAN+U+rVV10 (U = 1 eV on Cr)", "starting_structure": "a calculated one from the Alexandria database"}, "values": {"mean_charges_e": {"Cs": 0.88, "Cr": 1.78, "Cl": -0.59}, "mean_basin_volumes_Å3": {"Cs": 34.7, "Cr": 8.3, "Cl": 29.2}}, "ground_state": {"method": "r²SCAN+U+rVV10", "program": "our DFT code", "energy_above_hull_meV_per_atom": 64, "magnetic_order": "ferromagnetic"}, "notes_on_the_results": {"notes": ["The remaining notes are on the crystal's structure and ground state.", "Another structure of this formula, one built by analogy with a form of Cs₂MnCl₆, in space group Fm-3m, lies 8 meV per atom below the crystal."]}, "run_times": {"this_property": ["Our DFT code, r²SCAN+U+rVV10 single point with Bader charges (18 atoms, 108 k-points, spin-polarised): 58 s on 16 vCPUs (Intel Xeon)."]}}